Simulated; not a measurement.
{"formula": "Hf2CuAl3", "space_group": "R-3m", "property": "electron–phonon coupling and superconductivity", "method": {"name": "An attempt at harmonic phonons and their coupling to the electrons by linear response in r²SCAN, without spin–orbit coupling, and then at the isotropic Eliashberg equations, with an assumed μ* of 0.13, the conventional value (arXiv:cond-mat/9604124), which we take at the phonons' root mean square energy", "program": "dft", "known_error": "In our tests on 39 superconductors it gave 0.3 to 5.5 times the measured transition temperature, and typically 1.3 times, on 20 its λ was typically 1.5 times the value inferred from experiment, and a few metals that hardly superconduct, or don't, got transitions of up to 12 K."}, "notes": ["The DFT code relaxed the crystal again in r²SCAN, where its volume is the same. Linear response gave its harmonic phonons and their coupling to the electrons, on a mesh that stands for a supercell 12 Å wide. The electrons' smearing of 0.4 eV, with which the phonons were calculated, can hide a weak charge-density wave. For the sums over the Fermi surface, the phonons and their coupling were interpolated onto a much denser mesh.", "With an eighth of the points on the mesh for the Fermi surface, λ comes out within 1%. The full mesh's density of states is within 3% of the converged one. The phonons' own mesh wasn't refined. At q = (0, 0, 1.5) and q = (0.5, 0, 0.5) in the reciprocal axes of the cell that is given, where a distortion would double the primitive cell, the phonons are merely interpolated, so an instability there could be missed."], "caution": "Some of these results are doubtful; see the notes after them.", "structure": {"cell": {"a": 5.243, "c": 12.404}, "sites": [["Hf", "6c", 0, 0, 0.3752], ["Cu", "3a", 0, 0, 0], ["Al", "9d", 0.5, 0, 0.5]], "relaxed_in": "r²SCAN", "starting_structure": "a calculated one from the Materials Project"}, "values": {"electron_phonon_coupling_lambda": null, "superconducting_temperature_K": null}, "ground_state": {"method": "r²SCAN", "program": "dft", "energy_above_hull_meV_per_atom": 0, "magnetic_order": "ferromagnetic", "kind_of_order_is_decided_in_this_method": false}, "notes_on_the_results": {"notes": ["No value is given. The ground state has moments, which a run in PBEsol didn't keep, and this calculation is of the crystal without them.", "The run's numbers follow all the same. They may be far off.", "Coupling: λ = 0.33, with 0.78 states per eV per atom at r²SCAN's Fermi level. The density of states is averaged over much less than 0.1 eV, and a mean over that range differs from it. The phonons that couple have a logarithmic mean of 17.2 meV and a root mean square of 21.8 meV, so λ⟨ω²⟩ = 156 meV². That product goes inversely as the mass of the atoms that move, so it weighs light atoms most, and compares the strength of scattering only between crystals of like masses. The highest phonon is 60.9 meV.", "Phonons under 14.8 meV give half of λ. By wavevector, the 41% of the zone that couples most strongly gives half. The three lowest of the 18 branches give 30%. By the atoms that move, Hf gives 0.18, Cu gives 0.06 and Al gives 0.09.", "Transition: the isotropic Eliashberg equations give none down to 0.1 K with an assumed repulsion of μ* = 0.13, and 0.20 K with 0.10.", "The coupling makes the electrons 1 + λ = 1.33 times as heavy, and with that their heat capacity over the temperature is γ = 14.69 mJ/(mol K²) per formula unit. The bands alone give a plasma energy of E = 3.8 eV and a Fermi speed of v = 0.34 × 10⁶ m/s, in the mean over directions. With no isotropic transition, no gap, penetration depth or coherence length is given.", "The remaining notes are on the crystal's structure and ground state.", "The magnetic order is undecided, since the lowest states are too close to rank with confidence. DFT often gives a metal weak moments that the real one lacks, so this one's may not be real."]}, "run_times": {"this_property": ["r²SCAN single point, 2 runs (6 atoms): 2 s (98 k-points) and 9 s (1,024 k-points) on 4 vCPUs.", "r²SCAN relaxation (6 atoms, 432 k-points, 2 steps): 9 s on 4 vCPUs (Intel Xeon 6975P-C).", "r²SCAN DFPT electron–phonon coupling with its ground state, Boltzmann resistivity and Eliashberg equations (6 atoms, 432 k-points, 16-point q-mesh, 8,192-point fine k- and q-mesh): 15 min on 60 vCPUs (Intel Xeon).", "Together these used 15 vCPU-hours."]}}